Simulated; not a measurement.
{"formula": "C14H14AgClN4O6", "space_group": "C2/c", "property": "refractive index and optical absorption", "method": {"name": "r²SCAN+rVV10 by independent particles, moved to HSE06's gap, without excitons, local fields, phonons or spin–orbit coupling", "program": "dft", "known_error": "In our tests on 54 crystals with direct gaps over 1.2 eV, it missed the refractive index measured below the gap by 3% on average, while Abbe numbers were about a quarter too high, and absorption near the edge was often only half the measured."}, "notes": ["Local fields would lower the index and the absorption most for light polarised perpendicular to its chains.", "The onsets share the error of HSE06's gap. In our tests on 80 compounds of Cu or Ag, HSE06 missed the measured gap by 0.35 eV on average, and was usually too narrow.", "The remaining notes are on the crystal's structure and ground state.", "r²SCAN+rVV10 puts Cu's and Ag's filled d levels too high, so such a compound's gap is typically 0.6 to 1.1 eV too narrow, and can close."], "values": {"refractive_index_at_long_wavelengths": 1.77, "electronic_permittivity": 3.15, "refractive_index_at_589_nm": 1.82, "refractive_index_at_589_nm_by_polarisation": {"at 25° from a": 1.65, "along b": 1.86, "at 43° from c": 1.93}, "birefringence_at_long_wavelengths": 0.25, "birefringence_at_589_nm": 0.283, "abbe_number": 25, "onset_of_direct_absorption_at_1_per_μm_eV": 3.62, "onset_above_band_gap_eV": 0.01, "onset_of_direct_absorption_at_10_per_μm_eV": 4.99, "direct_absorption_at_589_nm_per_μm": 0, "efficiency_of_an_ideal_solar_cell_0.5_μm_thick_by_direct_absorption_percent": 0.8}, "structure": {"cell": {"a": 23.24, "b": 5.054, "c": 13.561, "beta": 108.56}, "sites": [["Ag", "4a", 0, 0, 0], ["C", "8f", 0.0779, 0.4927, 0.4951], ["C", "8f", 0.1074, 0.2929, 0.6563], ["C", "8f", 0.1212, 0.31, 0.0299], ["C", "8f", 0.1514, 0.4848, 0.6975], ["C", "8f", 0.158, 0.3115, 0.1329], ["C", "8f", 0.1913, 0.4513, 0.807], ["C", "8f", 0.2395, 0.1661, 0.5379], ["O", "8f", 0.0335, 0.2573, 0.1997], ["O", "8f", 0.0423, 0.0727, 0.8272], ["O", "8f", 0.2015, 0.2267, 0.8453], ["N", "8f", 0.0709, 0.2976, 0.5576], ["N", "8f", 0.2164, 0.3285, 0.3585], ["H", "8f", 0.0481, 0.4889, 0.4153], ["H", "8f", 0.101, 0.1333, 0.705], ["H", "8f", 0.1255, 0.1607, 0.9755], ["H", "8f", 0.1921, 0.1601, 0.1617], ["H", "8f", 0.196, 0.2426, 0.5407], ["H", "8f", 0.2031, 0.1464, 0.3275], ["H", "8f", 0.2334, 0.0386, 0.0117], ["Cl", "4e", 0, 0.0922, 0.25]], "relaxed_in": "r²SCAN+rVV10", "starting_structure": "a measured one from the Crystallography Open Database"}, "ground_state": {"method": "r²SCAN+rVV10", "program": "dft", "energy_above_hull_meV_per_atom": 424, "magnetic_order": "none"}, "notes_on_the_results": {"notes": ["Every transition is moved up by 1.15 eV, which makes the least direct gap 3.61 eV, as in HSE06. That is also its band gap.", "The transition across r²SCAN+rVV10's least direct gap, at Γ, is weak: its Kane energy 2|p|²/m is 0.11 eV, as a mean over polarisations. The first transition at that point whose mean Kane energy is 1 eV or more lies 1.77 eV higher.", "Some polarisation reaches 1 per μm at 3.61 eV, and at 5.06 eV all of them do, a spread of 1.45 eV. The first polarisation lies along b and the last at 20° from a, 90° apart. In between, the strongest absorption falls back to 0.11 per μm, at 4.24 eV.", "Up to 11 eV, the mean ε₂, smoothed by 0.1 eV, has 5 peaks, of which the lowest in energy and the most prominent are 0.63 at 3.8 eV, 2.8 at 5.3 eV, 3.6 at 6.1 eV and 1.9 at 7.5 eV.", "The remaining notes are on the crystal's structure and ground state.", "Its volume ends 6% smaller than in the measured structure from which it began. The calculation leaves out thermal and zero-point expansion."]}, "run_times": {"this_property": ["HSE06 single point with band energies (80 atoms, 15 k-points, bands at 6 k-points): 42 s on 32 vCPUs (AMD EPYC).", "r²SCAN+rVV10 single point with independent-particle optics (80 atoms, 24 k-points, 12-point k-mesh for the optics, 339 bands, k·p interpolation between the k-points): 57 s on 16 vCPUs (AMD EPYC).", "r²SCAN+rVV10 single point with independent-particle optics (80 atoms, 24 k-points, 1 k-point for the optics, 102 empty bands): 46 s on 16 vCPUs (AMD EPYC).", "Together these used 50 vCPU-minutes."]}}